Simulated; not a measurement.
{"formula": "LaSi2", "space_group": "P6/mmm", "property": "electric field gradients and quadrupole couplings", "method": {"name": "r²SCAN", "program": "our DFT code", "known_error": "In our tests on 74 crystals, 83 quadrupole couplings of various elements lay typically 10% from the measured ones, and within 25% four times in five, though small ones can be far off."}, "notes": ["The gradients are for atoms at rest. Vzz is the tensor's principal value of largest size. A coupling is the size of eQVzz/h, for the isotope's tabulated quadrupole moment Q (Stone, IAEA, INDC(NDS)-0833, 2021)."], "caution": "Some of these results are doubtful; see the notes after them.", "structure": {"cell": {"a": 4.118, "c": 4.433}, "sites": [["La", "1a", 0, 0, 0], ["Si", "2d", "1/3", "2/3", 0.5]], "relaxed_in": "r²SCAN", "starting_structure": "a calculated one from the Alexandria database"}, "values": {"sites": {"La": {"Vzz_1e21_V_per_m2": -0.59, "asymmetry": 0.0, "Vzz_axis": "along c", "isotope": "139La", "quadrupole_coupling_size_MHz": 2.93, "highest_NQR_line_MHz": 0.627}, "Si": {"Vzz_1e21_V_per_m2": -3.13, "asymmetry": 0.0}}}, "ground_state": {"method": "r²SCAN", "program": "our DFT code", "energy_above_hull_meV_per_atom": 33, "magnetic_order": "none"}, "repeats": [{"of": "a calculation of field gradients", "report": ["Electric field gradients at La, by VASP in r²SCAN, for the crystal at rest. Vzz is the tensor's principal value of largest size, in 10²¹ V/m², and η its asymmetry. C_Q is the size of eQVzz/h, for ¹³⁹La, which has spin 7/2 and Q = +206 mb. Every atom is held where it was in our DFT code's calculation of the field gradients.", "La: Vzz = −0.68 along c and η = 0, so ¹³⁹La has C_Q = 3.37 MHz and its highest NQR line at 0.722 MHz. A coarser mesh of k-points changes it by 9%.", "Vzz at other sites: Si −3.00.", "In our tests in r²SCAN, gradients of under 10²¹ V/m² differed between the two codes by 0.09 × 10²¹ or more at one site in ten.", "The number of sites follows from the structure, which the repeat holds, so it isn't checked."]}], "notes_on_the_results": {"notes": ["At La, a coarser mesh of k-points changes the gradient by 11%.", "At Si, a coarser mesh of k-points may change the gradient by up to a quarter, or by 0.04 × 10²¹ V/m² where it is small.", "The remaining notes are on the crystal's structure and ground state.", "The crystal lies 33 meV per atom above another structure of this formula, one from the Materials Project in space group I4_1/amd."]}, "run_times": {"this_property": ["Our DFT code, r²SCAN single point with electric field gradients (3 atoms, 18,225 k-points): 11 s on 16 vCPUs (Intel Xeon).", "Our DFT code, r²SCAN single point with electric field gradients (3 atoms, 7,600 k-points): 12 s on 4 vCPUs (Intel Xeon).", "Together these used 3.7 vCPU-minutes."]}}